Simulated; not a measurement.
{"step": "CHCHCHCHC* → CHCHCHC* + CH*", "face": "TiN(100)", "about": "Part of a network of reactions for the thermal atomic layer deposition of TiN on itself. The slab was cut from the crystal at rev-vdW-DF2's lattice (a = 4.230 Å), and is 6.4 Å thick, with its lowest 50% of atoms held and N and Ti outermost. In rev-vdW-DF2 it had the lowest surface energy of 6 endings with the film's own formula, of 6 low-index faces that aren't polar, each in its smallest cell. In rev-vdW-DF2's tests of this slab with Cl, CO and an adatom, a finer k-mesh than the energies' moved an energy of adsorption by up to 0.03 eV (1.4%), a wider cell (where the site was the same) by 0.010 eV (0.5%), and more held layers by 0.12 eV (6.2%), where the percentages are of those energies' mean size. Its low work function can bring the program's warning of density in the vacuum, but 7.5 Å more vacuum moved the energies of NH₃, NH₂ and Br by under 0.001 eV (0.1% of their binding). Vibrations are taken on a rigid slab, so by the reduced mass the stretch of a bond to one of its N, other than H's, can be a quarter or more too low.", "method": "Plane-wave PAW DFT in our DFT code. rev-vdW-DF2 made the structures and vibrations, from starts that learned potentials proposed, and r²SCAN+rVV10, optB88-vdW and RPBE are single points on those structures. optB88-vdW is close kin to rev-vdW-DF2, so their agreement shows little, and RPBE has no dispersion, so it binds large fragments too weakly. A star marks what is adsorbed. Each fragment is alone in its cell on a clean face, where a film that grows is crowded and rough. Energies are electronic, with no zero-point energy unless they say so. The slab is Ti48N48, with its lowest 48 atoms held, in a cell of 1.07 nm² by 22.5 Å, with a dipole correction. Its k-mesh is 2×2 shifted for structures and 3×3 for energies, which are extrapolated from a Gaussian smearing of 0.2 eV. Each energy had a search for lower electronic states. rev-vdW-DF2's also tested for a magnet, and the other methods have spin only where it found one. Wavenumbers are with the slab held still, so by the reduced mass the stretch of a bond to one of its atoms is too low, by up to about half where that atom is much the lighter. Reactants and products are each at their lowest found, and apart, from runs that aren't among those timed here. Atoms count as bonded within 1.22 times the sum of their covalent radii plus 0.1 Å, and hollows of different stacking aren't told apart.", "search": "The learned potential PET-MAD began 18 scans and 40 guesses with the bonds half made, and refined the lowest, which it also tried at 24 other places. Another learned potential climbed from 32 copies of the lowest tops. DFT tried 1 of the lowest paths, and a lower one may exist. Moves between sites and conformers are taken to be faster than the step. One calculator jumped between all these structures, which is the likely cause of any warning on its trajectory's energy.", "known_errors": ["Against 15 barriers of small molecules on Ru, Rh, Ir and NiAl, derived from measurements (three are those of functionals that match molecular beams, one of them RPBE), the mean absolute error was 0.41 eV (46% of the mean size) in rev-vdW-DF2, 0.50 (55%) in r²SCAN+rVV10, 0.35 (39%) in optB88-vdW and 0.16 (18%) in RPBE. On average rev-vdW-DF2 put the 7 from the gas 0.56 eV (77%) too low, the 5 splittings on the surface 0.29 eV (31%) too low and the 3 recombinations 0.28 eV (22%) too high. In rev-vdW-DF2, 29 differences between them of over 0.2 eV (0.87 on average) were 58% off, and 86% had the right sign. So rev-vdW-DF2 missed our pass mark (0.2 eV and 25%, with differences under 50% off and 85% right in sign). RPBE met it. Trends between faces are barely tested. No measured case had a halogen, a precursor or a large ligand, or was on Mo or a silicide.", "A random 162 steps were searched again on PET-MAD alone, about three times as hard and from another seed. In rev-vdW-DF2 its top was over 0.1 eV lower (about 14% of a typical barrier) in 24, and that much higher in 11. Only 10 of the lower ones were converged saddles that lead to the products, and those were at most 0.5 eV lower.", "As a test of the program alone, VASP made r²SCAN+rVV10 single points on the same structures for 1099 steps of smaller fragments without spin. Its barriers differed from our DFT code's by a mean 0.004 eV (0.6% of their mean size), and by at most 0.03."], "outcome": "The top is a saddle that was converged on DFT's forces, with a negative curvature along its mode. DFT relaxations from its two sides gave the structures before and after it. Those could stop at 0.05 eV/Å, so either may be a shelf and no true minimum.", "top_above_the_reactants_eV": {"rev-vdW-DF2": 1.1, "r²SCAN+rVV10": 1.16, "optB88-vdW": 1.18, "RPBE": 1.33, "range": "0.23 eV, 19% of their mean size (0.08 eV without RPBE)"}, "reaction_energy_eV": {"rev-vdW-DF2": 0.88, "r²SCAN+rVV10": 0.84, "optB88-vdW": 0.91, "RPBE": 1.04, "range": "0.20 eV, 22% of their mean size (0.07 eV without RPBE)", "signs": "agree"}, "rates": {"about": "By transition-state theory, at kT/h over the highest in free energy of the top and the two sides, with no tunnelling, diffusion or count of equivalent paths. Where two fragments meet, a constant is per site, and is to be multiplied by both coverages. The adsorbate's atoms vibrate harmonically on a rigid slab, with imaginary modes and those under 50 cm⁻¹ raised to that, which understates the entropy of what is loosely bound.", "°C": [200, 300, 400], "forward": {"rev-vdW-DF2_zero_point_change_to_the_top_eV": -0.06, "rev-vdW-DF2_prefactor_over_the_top_at_300_°C_per_s": "2.5e+12", "log10_rate_constant_per_s": {"rev-vdW-DF2": [1.3, 3.3, 4.6], "r²SCAN+rVV10": [0.6, 2.7, 4.2], "optB88-vdW": [0.5, 2.6, 4.1], "RPBE": [-1.2, 1.2, 2.9], "range": [2.5, 2.1, 1.7], "range_without_RPBE": [0.8, 0.7, 0.5]}}, "backward": {"rev-vdW-DF2_zero_point_change_to_the_top_eV": 0.02, "rev-vdW-DF2_prefactor_over_the_top_at_300_°C_per_s": "2.2e+12", "log10_rate_constant_per_s": {"rev-vdW-DF2": [9.9, 10.3, 10.6], "r²SCAN+rVV10": [8.7, 9.3, 9.8], "optB88-vdW": [9.4, 9.9, 10.2], "RPBE": [9.1, 9.6, 10.0], "range": [1.2, 1.0, 0.8], "range_without_RPBE": [1.2, 1.0, 0.8]}}}, "in_rev-vdW-DF2": {"apart": {"CHCHCHCHC*": "C to 1 N and 2 Ti; C to 1 Ti (×2)", "CH*": "C to 1 N and 2 Ti", "CHCHCHC*": "C to 1 N and 2 Ti; C to 1 Ti"}, "along_the_path": {"before": {"eV_against_the_top_on_the_structures_mesh": -0.79, "parting_C6–C8_Å": 1.46, "bonded": "C to 1 N and 2 Ti; C to 1 N and 1 Ti"}, "top": {"eV_against_the_top_on_the_structures_mesh": 0.0, "parting_C6–C8_Å": 2.19, "bonded": "C to 1 N and 2 Ti (×2); C to 1 Ti"}, "after": {"eV_against_the_top_on_the_structures_mesh": -0.07, "parting_C6–C8_Å": 2.78, "bonded": "C to 1 N and 2 Ti; C to 1 Ti; C to 1 N and 3 Ti"}}, "at_the_top": {"bonds_to_the_slab_Å": {"C1–N(s)": [1.41], "C1–Ti(s)": [2.08, 2.44], "C6–Ti(s)": [2.1], "C8–N(s)": [1.4], "C8–Ti(s)": [2.13, 2.31]}, "own_bonds_Å": {"C1–C2": 1.4, "C2–H3": 1.09, "C2–C4": 1.42, "C4–H5": 1.1, "C4–C6": 1.39, "C6–H7": 1.1, "C8–H9": 1.1}, "bader_charge_e": -0.64, "bader_charges_e": {"C1": -0.14, "C2": -0.06, "H3": 0.01, "C4": -0.05, "H5": -0.0, "C6": -0.35, "H7": -0.0, "C8": -0.08, "H9": 0.03}, "work_function_eV": {"clean": 3.17, "with_it": 3.57}, "d_band_centre_of_the_bonded_atoms_when_clean_eV": 0.79, "largest_move_of_a_slab_atom_Å": 0.28, "wavenumbers_cm-1": "105i 123 190 262 313 383 418 476 513 633 678 759 774 808 860 926 1003 1057 1134 1234 1265 1399 1456 2957 2984 3012 3041", "structure_Å": "C1 0.00 0.00 1.24; C2 0.56 -0.13 2.51; H3 -0.13 -0.50 3.27; C4 1.86 0.22 2.95; H5 2.05 0.06 4.02; C6 2.89 0.71 2.16; H7 3.83 0.94 2.68; C8 2.79 2.70 1.26; H9 2.24 3.01 2.16; Ti(s) -1.61 -0.14 -0.07; Ti(s) 0.96 -1.81 -0.09; N(s) 0.64 0.39 0.05; Ti(s) 2.81 0.74 0.05; Ti(s) 4.38 3.25 -0.05; N(s) 2.15 2.83 0.03"}}, "run_times": ["a search for a fragment's poses with the learned potential PET-MAD (105 atoms): 1,068 s on 16 vCPUs (Intel Xeon).", "a search for a step's saddles with the learned potential PET-MAD (105 atoms): 1,839 s on 16 vCPUs (Intel Xeon).", "rev-vdW-DF2 search for a saddle and its ends in our DFT code, with the learned potential PET-MAD choosing the steps (105 atoms): 417 s on 16 vCPUs (AMD EPYC).", "rev-vdW-DF2 relaxation of a slab in our DFT code (96 atoms): 72 s on 16 vCPUs (Intel Xeon).", "rev-vdW-DF2 single point on a slab in our DFT code, with a search for lower electronic states, 3 runs (96 to 105 atoms): 50 to 317 s each on 16 vCPUs (AMD EPYC, Intel Xeon).", "r²SCAN+rVV10 single point on a slab in our DFT code, with a search for lower electronic states, 2 runs (96 to 105 atoms): 131 to 169 s each on 16 vCPUs (AMD EPYC).", "optB88-vdW single point on a slab in our DFT code, with a search for lower electronic states, 2 runs (96 to 105 atoms): 80 to 105 s each on 16 vCPUs (Intel Xeon).", "RPBE single point on a slab in our DFT code, with a search for lower electronic states, 2 runs (96 to 105 atoms): 44 to 47 s each on 16 vCPUs (AMD EPYC, Intel Xeon).", "searches for saddles and their ends with a learned potential, and not DFT (105 atoms): 23 s on one shared H100.", "rev-vdW-DF2 force constants of an adsorbate by finite differences in our DFT code, 2 runs (105 atoms): 515 to 1,047 s each on 16 vCPUs (AMD EPYC, Intel Xeon)."]}